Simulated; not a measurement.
{"formula": "Eu(SeO3)Cl", "space_group": "Pnma", "property": "Mössbauer parameters", "of": {"nucleus": "151Eu"}, "method": {"name": "r²SCAN", "program": "dft", "known_error": "In our tests its isomer shifts missed 26 measured ones by 1.3 mm/s on average, of a range of 14."}, "notes": ["The parameters are for atoms at rest. Velocities are for the γ ray of 21.54 keV. The coupling is eQVzz, for the ground level's tabulated quadrupole moment Q of +903 mb (Stone, IAEA, INDC(NDS)-0833, 2021).", "The isomer shift is against EuF₃, from the density at the nucleus by a straight line that is fitted to the measured shifts of 26 sites. It spreads the shifts of Eu(II) about half as widely again as they are measured. For Eu(III) it has held only in oxides and a fluoride. Beside Cl and Br, r²SCAN left that ion partly divalent, and its shift 4 mm/s too low. We haven't compared this nucleus's calculated couplings with measured ones.", "Spin–orbit coupling is left out, which can move the gradients at and beside Eu. In our tests it moved some heavy elements' by next to nothing, and Bi's in Bi₂Se₃ by over half.", "The gradients are those of the magnetic state, whose order, uneven filling of the orbitals or slight distortion can give a site a gradient or an asymmetry that the structure's symmetry forbids.", "The line was fitted to shifts from −13.6 to +0.8 mm/s, so one outside that range may be further off.", "The remaining notes are on the crystal's structure and ground state.", "r²SCAN puts Eu's filled 4f levels too high, which narrows the gap of a compound of divalent Eu or closes it, and its volume can be 5% too small. It also binds trivalent Eu too weakly, by about 0.6 eV for each Eu atom beyond its usual error, in our test against measurement.", "Beside the open 4f shell of trivalent Ce, Eu or Yb, the gap in r²SCAN usually opens at the 4f levels, and was 4 to 8 times too narrow in our tests on five oxides.", "r²SCAN can choose the wrong magnetic order, or give one to a crystal that really has none."], "caution": "The crystal's structure or ground state is in some doubt; see the notes after the results.", "structure": {"cell": {"a": 7.311, "b": 7.104, "c": 8.96}, "sites": [["Eu", "4c", 0.1107, 0.25, 0.0402], ["Se", "4c", 0.2139, 0.25, 0.6345], ["Cl", "4c", 0.453, 0.25, 0.1794], ["O", "4c", 0.2567, 0.25, 0.8186], ["O", "8d", 0.1422, 0.5754, 0.0715]], "relaxed_in": "r²SCAN", "starting_structure": "a calculated one from the Materials Project"}, "values": {"sites": {"Eu": {"isomer_shift_mm_per_s": 1.1, "quadrupole_coupling_mm_per_s": null}}}, "ground_state": {"method": "r²SCAN", "program": "dft", "energy_above_hull_meV_per_atom": 0, "magnetic_order": "antiferromagnetic", "kind_of_order_is_decided_in_this_method": false}, "notes_on_the_results": {"notes": ["At Eu the calculation gives a quadrupole coupling eQVzz of −12.68 mm/s, from Vzz = −10.1 along b (towards a neighbouring O) and η = 0.50, with Vzz in 10²¹ V/m².", "No quadrupole coupling is given as a value, since the f shell isn't half full, and this calculation can't be relied on for which of its orbitals are filled.", "No hyperfine field is given, since in our tests at Eu and Gd its contact part was 3 to 8 times the whole measured field.", "The remaining notes are on the crystal's structure and ground state.", "Its Eu has a moment of about 6 μB, which marks it as trivalent, or nearly so. The real trivalent ion has no moment in its ground state, since its orbital moment, which is left out here, cancels its spin. r²SCAN also puts its one empty majority-spin 4f level at or just above the Fermi level, which closes any real gap or makes it far too narrow.", "The magnetic order is undecided, since the states that were compared may fill their orbitals differently.", "In its magnetic order, a distortion strains the crystal by up to 0.4% and shifts atoms by up to 0.03 Å, which is averaged out in the structure that is given."]}, "run_times": {"this_property": ["r²SCAN single point with electric field gradients (48 atoms, 54 k-points, spin-polarised): 1.9 min on 16 vCPUs (AMD EPYC)."]}}